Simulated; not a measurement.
{"formula": "ScIrSb", "space_group": "Pnma", "property": "relaxed structure and formation energy", "method": {"name": "r²SCAN", "program": "our DFT code", "known_error": "On compounds other than oxides and halides in our tests, it missed measured formation enthalpies by 0.06 eV per atom and volumes by 1.6% on average. Its competing phases and elements may have used any of our builds. Put on one zero, their energies agreed within 0.13 meV per atom in nine of ten, but about one magnetic run in fifty ended in another state."}, "notes": ["A learned potential took the relaxation's first steps, and DFT finished it. No distortion of lower symmetry was looked for, except any that an order of spins or orbitals brings, so the crystal may be unstable against one.", "The values with spin–orbit coupling rest on a further run, with no atom moved. All the others leave it out. In our tests on six compounds, our DFT code and VASP differed by 0.01 eV per atom on average in the coupling's effect on the formation energy.", "The hull is built from a list of measured and predicted phases of these elements, in the same method. Most of those were relaxed by a learned potential and then loosely by DFT, which in a few left the potential's cell as it was.", "In our tests the cohesive energies of 22 transition metals missed by 0.4 eV per atom on average, and a compound carries its elements' errors in proportion.", "The states at the Fermi level are averaged over about 0.1 eV.", "The formation energy is relative to hcp Sc (ferromagnetic in r²SCAN, unlike the real metal; the moments lower that metal by about 40 meV per Sc atom), fcc Ir and rhombohedral Sb."], "caution": "Some of these results are doubtful; see the notes after them.", "structure": {"cell": {"a": 6.832, "b": 4.365, "c": 7.805}, "sites": [["Sc", "4c", 0.0066, 0.25, 0.1891], ["Ir", "4c", 0.2843, 0.25, 0.915], ["Sb", "4c", 0.18, 0.25, 0.5942]], "relaxed_in": "r²SCAN", "before_relaxation": {"source": "a calculated one from the Alexandria database", "space_group": "Pnma", "cell": {"a": 6.84, "b": 4.377, "c": 7.892}, "sites": [["Sc", "4c", 0.0047, 0.25, 0.1878], ["Ir", "4c", 0.2825, 0.25, 0.9135], ["Sb", "4c", 0.1803, 0.25, 0.5936]]}}, "values": {"formation_energy_eV_per_atom": -0.886, "energy_above_hull_meV_per_atom": 87, "cohesive_energy_eV_per_atom": 5.45, "band_gap_eV": 0.0, "states_at_fermi_level_per_eV_per_atom": 0.42, "unenhanced_sommerfeld_coefficient_mJ_per_K2_per_mol_of_atoms": 0.98, "density_g_per_cm3": 10.24, "volume_Å3_per_atom": 19.4, "magnetic_order": "none", "formation_energy_with_spin_orbit_eV_per_atom": -0.871, "band_gap_with_spin_orbit_eV": 0.0, "states_at_fermi_level_with_spin_orbit_per_eV_per_atom": 0.41, "dimensions_of_bonding": 3, "is_polar": false, "nearest_neighbours_Å": {"Ir–Sb": 2.6, "Sc–Ir": 2.86}, "neighbours": {"Sc": "6 Ir at 2.86 to 3.44 Å, 6 Sb at 3.04 to 3.38 Å and 4 Sc (2 at 3.55 and 2 at 3.67 Å)", "Ir": "4 Sb (3 at 2.60 and 1 at 2.70 Å) and 6 Sc at 2.86 to 3.44 Å", "Sb": "4 Ir (3 at 2.60 and 1 at 2.70 Å) and 6 Sc at 3.04 to 3.38 Å"}, "shortest_distances_of_other_pairs_Å": {"Sb–Sb": 3.6, "Ir–Ir": 3.9}, "lowest_mixture_of_other_formulas": [{"formula": "ScIr", "space_group": "Pm-3m", "share_of_atoms": 0.444, "formation_energy_eV_per_atom": -1.122, "structure_is_from": "the Materials Project"}, {"formula": "IrSb2", "space_group": "P2_1/c", "share_of_atoms": 0.333, "formation_energy_eV_per_atom": -0.434, "structure_is_from": "the Materials Project"}, {"formula": "ScSb", "space_group": "Fm-3m", "share_of_atoms": 0.222, "formation_energy_eV_per_atom": -1.121, "structure_is_from": "the Materials Project"}], "energy_above_that_mixture_meV_per_atom": 6}, "notes_on_the_results": {"notes": ["The crystal lies 87 meV per atom above another structure of this formula, one from OQMD in space group F-43m. That structure has a formation energy of −0.973 eV per atom and 20.9 Å³ per atom, and is listed with 3 atoms in its primitive cell. On its own mesh of k-points, that structure's gap is zero in r²SCAN.", "No lower state came from starting with parallel or opposed spins."]}, "run_times": {"relaxation_and_ground_state": ["The learned potential PET-MAD, first guess at the structure, which DFT may not use (12 atoms): 13 s on 4 vCPUs (AMD EPYC).", "Our DFT code, r²SCAN single point, 7 runs (12 atoms): from 6 s (144 k-points, light settings) to 67 s (144 k-points, spin-polarised, light settings) on 4 vCPUs, summing to 2.5 min.", "Our DFT code, r²SCAN single point, 4 runs: from 7 s (12 atoms, 400 k-points) to 23 s (24 atoms, 72 k-points, spin-polarised, light settings) on 16 vCPUs, summing to 54 s.", "Our DFT code, r²SCAN relaxation, 2 runs (12 atoms): 15 s (168 k-points, 6 steps) and 24 s (400 k-points, 7 steps) on 16 vCPUs (AMD EPYC).", "Our DFT code, r²SCAN single point with band energies (12 atoms, 200 k-points, bands at 176 k-points): 8 s on 16 vCPUs (AMD EPYC).", "Our DFT code, r²SCAN single point with density of states (12 atoms, 108 k-points, 864-point k-mesh for the density of states): 14 s on 16 vCPUs (Intel Xeon).", "Our DFT code, r²SCAN+SOC single point with density of states (12 atoms, 108 k-points, 864-point k-mesh for the density of states): 33 s on 16 vCPUs (AMD EPYC).", "Together these used 51 vCPU-minutes."]}}